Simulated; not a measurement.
{"formula": "C13H16AgClN2", "space_group": "P-1", "property": "orbital make-up of the electronic states", "method": {"name": "r²SCAN+rVV10, with Löwdin's projections of the states", "program": "our DFT code", "known_error": "In our tests on 61 crystals, our DFT code and VASP agreed within 0.05 eV on a centre and 1 point on a share nine times in ten, but another choice of orbitals often changes a share by 10 to 60% of itself, and typically moves a centre by 0.1 eV, or by 0.3 for an early metal's d and 0.7 for a metal's p."}, "notes": ["Our DFT code projects the states on free atoms' orbitals, made orthogonal by Löwdin's method, and our own script averages over energy, so counts and shares are approximate.", "A shell's centre is the mean energy of the middle 80% of its filled states, over all its element's atoms, and its marks are the means around their 10% and 90% points. Its count includes its share of the bonds, so a formally empty shell has one too.", "Energies are from the valence-band top, and states are counted down to −12 eV. A shell may have gaps between its marks, so its centre is a mean and needn't be a level. Weight in a distant band can pull a mark far out, and the centre too.", "The shares of the highest filled and the lowest empty state are means over any states that are degenerate with them. Those within 0.3 eV can differ, since a flatter band nearby can outweigh that state.", "The rest of the states lies in shells that aren't named, such as most elements' outer s, or in no orbital, as between the atoms. Most metals' empty p shells aren't projected on, so their neighbours' counts and shares take in part of that weight.", "The remaining notes are on the crystal's structure and ground state.", "r²SCAN+rVV10 puts Cu's and Ag's filled d levels too high, so such a compound's gap is typically 0.6 to 1.1 eV too narrow, and can close."], "caution": "Some of these results are doubtful; see the notes after them.", "structure": {"cell": {"a": 7.978, "b": 9.169, "c": 10.015, "alpha": 83.38, "beta": 72.51, "gamma": 67.33}, "sites": [["Ag", "2i", 0.2437, 0.0909, 0.1026], ["C", "2i", 0.0033, 0.2854, 0.1861], ["C", "2i", 0.0099, 0.1301, 0.6479], ["C", "2i", 0.0229, 0.2691, 0.4298], ["C", "2i", 0.0746, 0.8, 0.4585], ["C", "2i", 0.1188, 0.6296, 0.0226], ["C", "2i", 0.2302, 0.5298, 0.6618], ["C", "2i", 0.1885, 0.1236, 0.643], ["C", "2i", 0.1992, 0.2723, 0.4242], ["C", "2i", 0.2701, 0.5022, 0.7868], ["C", "2i", 0.2653, 0.8003, 0.45], ["C", "2i", 0.2808, 0.0408, 0.7549], ["C", "2i", 0.2806, 0.195, 0.5303], ["C", "2i", 0.2941, 0.362, 0.313], ["N", "2i", 0.0626, 0.6592, 0.6802], ["N", "2i", 0.1257, 0.616, 0.8775], ["H", "2i", -0.0283, 0.6846, 0.0831], ["H", "2i", 0.0653, 0.9237, 0.2649], ["H", "2i", 0.1804, 0.5114, 0.0629], ["H", "2i", 0.1828, 0.0069, 0.8428], ["H", "2i", 0.2884, 0.8997, 0.3868], ["H", "2i", 0.1972, 0.4841, 0.3068], ["H", "2i", 0.3022, 0.4693, 0.5631], ["H", "2i", 0.1987, 0.7004, 1.0301], ["H", "2i", 0.2795, 0.8085, 0.5536], ["H", "2i", 0.4024, 0.933, 0.715], ["H", "2i", 0.3778, 0.6921, 0.4], ["H", "2i", 0.3423, 0.3095, 0.209], ["H", "2i", 0.3833, 0.411, 0.8206], ["H", "2i", 0.3359, 0.1141, 0.7947], ["H", "2i", 0.4189, 0.1929, 0.5265], ["H", "2i", 0.4182, 0.3649, 0.336], ["Cl", "2i", 0.4489, 0.8195, 0.0475]], "relaxed_in": "r²SCAN+rVV10", "starting_structure": "a measured one from the Crystallography Open Database"}, "values": {"filled_shells": {"Ag 4d": {"electrons_per_atom": 9.8, "centre_eV": -2.37, "lower_mark_eV": -4.0, "upper_mark_eV": -0.8}, "C 2p": {"electrons_per_atom": 2.9, "centre_eV": -5.03, "lower_mark_eV": -8.9, "upper_mark_eV": -1.3}, "N 2p": {"electrons_per_atom": 3.0, "centre_eV": -6.24, "lower_mark_eV": -10.7, "upper_mark_eV": -2.1}, "H 1s": {"electrons_per_atom": 0.6, "centre_eV": -5.55, "lower_mark_eV": -9.2, "upper_mark_eV": -3.3}, "Cl 3p": {"electrons_per_atom": 5.7, "centre_eV": -1.98, "lower_mark_eV": -3.7, "upper_mark_eV": -0.6}}, "shares_within_0.3_eV_of_the_valence_band_top_percent": {"Ag 4d": 37, "Cl 3p": 34, "C 2p": 12, "N 2p": 1, "the rest": 16}, "shares_within_0.3_eV_of_the_conduction_band_bottom_percent": {"C 2p": 78, "H 1s": 7, "N 2p": 5, "Ag 4d": 1, "the rest": 9}, "shares_of_the_highest_filled_state_percent": {"Ag 4d": 36, "Cl 3p": 34, "C 2p": 14, "N 2p": 1, "the rest": 15}, "shares_of_the_lowest_empty_state_percent": {"C 2p": 80, "H 1s": 7, "N 2p": 5, "Ag 4d": 1, "the rest": 7}}, "ground_state": {"method": "r²SCAN+rVV10", "program": "our DFT code", "energy_above_hull_meV_per_atom": 175, "magnetic_order": "none"}, "notes_on_the_results": {"notes": ["What a shell has below the lowest energy that is counted, as in the 2s bands of N, O and F, is left out, so its count can be short. That limit may run through a band here, so the marks and centres of N 2p may depend on it."]}, "run_times": {"this_property": ["Our DFT code, r²SCAN+rVV10 single point with density of states (66 atoms, 36 k-points, 336-point k-mesh for the density of states): 2.5 min on 16 vCPUs (AMD EPYC)."]}}